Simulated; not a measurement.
{"formula": "LaP", "space_group": "Fm-3m", "property": "point defect", "of": {"defect": "Y on La's site"}, "method": {"name": "r²SCAN+rVV10 supercell at one k-point, searched from several starting structures in PBEsol, corrected for its size, and set against HSE06's band edges", "program": "VASP 6.6.1, with our DFT code for the band edges and the permittivity, and pydefect 0.10.1 for the correction", "known_error": "This sort of defect wasn't checked systematically, but donors' levels deeper than 0.1 eV were 0.4 eV from measured ones on average, and anion vacancies' 0.6 eV; formation energies were 0.5 eV off for Schottky and Frenkel pairs, nearly all in halides, and a like calculation of neutral oxygen vacancies was 0.8 eV off; those tests had no host whose gap r²SCAN closes."}, "notes": ["An electron that might trap itself beside it wasn't sought. Only the nearest neighbours are listed, so longer bonds may be left out."], "caution": "Some of these results are doubtful; see the notes after them.", "values": {"host_band_gap_eV": 0.13, "stable_charges": [0], "transition_levels": [], "formation_energy_with_fermi_level_at_valence_band_top_eV": {"0": 0.21}, "formation_energy_with_fermi_level_in_mid_gap_eV": 0.21, "growth_for_these_energies": {"favours_the_defect": "most", "chemical_potentials_from_elements_at_0_K_eV": {"Y": -0.24, "La": -0.11}, "in_equilibrium_with": ["solid YP from the Materials Project"]}}, "structure": {"cell": {"a": 6.05}, "sites": [["La", "4a", 0, 0, 0], ["P", "4b", 0.5, 0.5, 0.5]], "relaxed_in": "r²SCAN+rVV10", "starting_structure": "a measured one from the Crystallography Open Database"}, "ground_state": {"method": "r²SCAN+rVV10", "program": "our DFT code", "energy_above_hull_meV_per_atom": 0, "magnetic_order": "none"}, "notes_on_the_results": {"notes": ["Charges from +2 to −2 were calculated, in a supercell of 54 atoms whose images lie 12.8 Å apart. There, at one mean-value k-point, away from Γ, VASP relaxed 14 defect structures with PBEsol, and then, with r²SCAN+rVV10, the best at each charge that the defect held. A relaxation stops, often at its first step in the second functional, once it is predicted to gain under 4 meV more in the first or 8 meV in the second, and that gain is counted. One that runs out of steps may have up to 50 meV left. The size correction (after Kumagai and Oba) uses a static permittivity of 58. Across a direct gap of only 0.32 eV that permittivity may be too large, and so the correction too small. It may also be unconverged.", "Aligned by the mean electrostatic potential, HSE06's valence-band top lies 0.11 eV below r²SCAN+rVV10's, and its conduction-band bottom 0.03 eV below r²SCAN+rVV10's, whose gap is 0.05 eV with the supercell's settings. Since its bands meet or nearly do, r²SCAN+rVV10's edges needn't be the same states as HSE06's, so whatever rests on them is rough. Unless it is said below, a deep level stays put while those edges move, so its depth changes by that edge's shift.", "The defect is neutral at every Fermi level, with no level in the gap.", "At a charge of 0, it has 6 P at 2.94 to 2.97 Å, where La had 6 P at 3.03 Å.", "Much of the conduction-band bottom lies on La, whose 4f levels r²SCAN+rVV10 misplaces, so the defect's levels are less sure than usual.", "With the Fermi level at the valence-band top, the formation energy is 1.94 eV at a charge of +2. By these runs that charge is never stable, and in a larger cell the defect may not keep it.", "The remaining notes are on the crystal's structure and ground state.", "The ground state's bands, in r²SCAN+rVV10, touch or overlap only slightly, and that functional can close a real gap."]}, "run_times": {"this_property": ["Our DFT code, r²SCAN single point, 2 runs (2 atoms): 4 s (6×6×6 k-mesh) and 7 s (16×16×16 k-mesh) on 4 vCPUs (AMD EPYC).", "Our DFT code, r²SCAN single point with band energies, 4 runs (2 atoms): from 4 s (9×9×9 k-mesh, bands at 3 k-points) to 6 s (9×9×9 k-mesh, bands at 132 k-points) on 4 vCPUs (AMD EPYC), summing to 20 s.", "Our DFT code, HSE06 single point with band energies, 4 runs (2 atoms, 7×7×7 k-mesh): from 13 s (bands at 2 k-points) to 34 s (bands at 6 k-points) on 16 vCPUs (AMD EPYC), summing to 84 s.", "Our DFT code, r²SCAN DFPT Γ-point phonons, permittivity and Born charges with their ground state (2 atoms, 9×9×9 k-mesh, 14×14×14 k-mesh for the density and further k-points of its own for the field's response): 19 s on 4 vCPUs (AMD EPYC).", "pydefect, finite-size charge corrections, 13 runs: 2 s each on 4 vCPUs, summing to 26 s.", "Its runs, timed or not, include those on the perfect crystal, and any on an element, but not those behind its hull of competing phases."]}}